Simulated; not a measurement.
{"formula": "NiCl2", "space_group": "R-3m", "property": "magnetic ground state among collinear orders", "method": {"name": "r²SCAN+U+rVV10 (U = 2.4 eV on Ni)", "program": "dft", "known_error": "On oxides and halides with a U in our tests, it told rightly whether a magnet has a net moment or is an antiferromagnet in 158 of 184, missed measured ordered moments by 0.3 μB on average, and gave an order to 10 of 11 that really have none. Its competing phases and elements may have used one too. Put on one zero, their energies agreed within 0.13 meV per atom in nine of ten, but about one magnetic run in fifty ended in another state."}, "notes": ["The moments are spins alone, and a site's is that within a sphere whose radius is about 0.4 of its atom's shortest bond.", "In our tests on five chlorides and bromides, the gap in r²SCAN with a U was up to 1.5 eV too narrow."], "caution": "Some of these results are doubtful; see the notes after them.", "values": {"magnetic_order": "antiferromagnetic", "kind_of_order_is_decided_in_this_method": true, "net_moment_μB_per_formula_unit": 0.0, "site_moments_μB": {"Ni": [1.67, -1.67], "Cl": [0.14, -0.14]}, "list_of_orders": [{"order": "the ground state's order (spins opposed in none of the Ni–Ni pairs at 3.47 Å, none at 6.01 Å and all at 6.09 Å)", "energy_meV_per_magnetic_atom": -1.2}, {"order": "parallel spins", "energy_meV_per_magnetic_atom": 0}, {"order": "spins opposed in 1/3 of the Ni–Ni pairs at 3.47 Å, 2/3 at 6.01 Å and 1/6 at 6.09 Å", "energy_meV_per_magnetic_atom": 3.9}, {"order": "spins opposed in 2/3 of the Ni–Ni pairs at 3.47 Å, 1/3 at 6.01 Å and 1/3 at 6.09 Å", "energy_meV_per_magnetic_atom": 10.9}]}, "structure": {"cell": {"a": 3.467, "c": 17.229}, "sites": [["Ni", "3a", 0, 0, 0], ["Cl", "6c", 0, 0, 0.2562]], "relaxed_in": "r²SCAN+U+rVV10 (U = 2.4 eV on Ni)", "starting_structure": "a measured one from the Crystallography Open Database"}, "measured": ["The measured magnetic order is antiferromagnetic, with ferromagnetic layers stacked antiferromagnetically, at low temperature (quoted by McGuire, arXiv:1704.08225, 2017).", "The measured ordered moment of its Ni atoms is 2.11 μB (quoted by McGuire, arXiv:1704.08225, 2017).", "A real order can be non-collinear, or repeat over a longer distance than any of the few arrangements that are calculated.", "An ordered moment that is measured by neutrons includes the orbital part, and in an antiferromagnet is lowered by zero-point fluctuations of the spins, while a calculated one is the spin within a sphere."], "ground_state": {"method": "r²SCAN+U+rVV10", "program": "dft", "energy_above_hull_meV_per_atom": 0}, "notes_on_the_results": {"notes": ["By their coarse meshes of k-points, the list's energies can be several meV off.", "Spins are parallel out to 6.01 Å, and opposed in all of the Ni–Ni pairs at 6.08 Å and in none at 6.93 Å. The spins form alternating (001) layers, 5.7 Å apart.", "This is the lowest state found from eight collinear starts. The list's distances and energies, per Ni, are from rougher runs with fewer k-points, on the structure relaxed from parallel spins. With the two compared states relaxed and with the full k-points, this state lies 1.2 meV per Ni below parallel spins. The list leaves out further states, from +11.4 up."]}}